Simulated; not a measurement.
{"formula": "Sr3Au3Zn8", "space_group": "Immm", "property": "Bader charges", "method": {"name": "r²SCAN, with Bader's analysis of the density", "program": "our DFT code", "known_error": "In our tests on over 100 crystals, our DFT code's and VASP's mean charges of an element differed by 0.01 e in the median, and by about 0.3 e at most, in perchlorates, where our DFT code's match a calculation with all the electrons."}, "notes": ["Sites are numbered by element in the order of the structure's list, and are given only where an element's atoms differ by 0.05 e or more.", "A Bader charge is not an oxidation state: in a salt it's usually smaller, and in an alloy it also counts how the atoms share the space.", "Our own script averages the atoms' charges, and gives any maximum of the density on a bond between two like atoms of a non-metal or metalloid to those atoms.", "Electrons between the atoms, as in an electride, count as an atom's unless the density has a maximum there.", "The values leave out spin–orbit coupling."], "values": {"mean_charges_e": {"Sr": 1.37, "Au": -0.97, "Zn": -0.15}, "charges_of_unlike_sites_e": {"Au1": -0.9, "Au2": -1.01, "Zn1": -0.06, "Zn2": -0.24}, "mean_basin_volumes_Å3": {"Sr": 18.7, "Au": 25.8, "Zn": 19.1}}, "structure": {"cell": {"a": 4.488, "b": 9.782, "c": 13.053}, "sites": [["Sr", "2a", 0, 0, 0], ["Sr", "4i", 0, 0, 0.3216], ["Au", "2d", 0.5, 0, 0.5], ["Au", "4h", 0, 0.2468, 0.5], ["Zn", "8l", 0, 0.2794, 0.1219], ["Zn", "8l", 0, 0.352, 0.3164]], "relaxed_in": "r²SCAN", "starting_structure": "a calculated one from the Alexandria database"}, "ground_state": {"method": "r²SCAN", "program": "our DFT code", "energy_above_hull_meV_per_atom": 79, "magnetic_order": "none"}, "run_times": {"this_property": ["Our DFT code, r²SCAN single point with Bader charges (14 atoms, 324 k-points): 18 s on 16 vCPUs (Intel Xeon)."]}}